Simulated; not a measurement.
{"formula": "ScGaS2", "space_group": "P6_3/mmc", "property": "band gap", "method": {"name": "HSE06, without phonons or spin–orbit coupling, but for the values that name the coupling", "program": "dft", "known_error": "In our tests on 27 semiconductors to which it gave under 1 eV, HSE06 missed the measured gap by 0.2 eV on average."}, "structure": {"cell": {"a": 3.716, "c": 14.054}, "sites": [["Sc", "2a", 0, 0, 0], ["Ga", "2c", "1/3", "2/3", 0.25], ["S", "4f", "1/3", "2/3", 0.6034]], "relaxed_in": "r²SCAN", "starting_structure": "a calculated one from the Alexandria database"}, "values": {"band_gap_eV": 0.99, "gap_type": "indirect", "valence_top_at": "Γ", "conduction_bottom_at": "K", "least_direct_gap_eV": 1.95, "least_direct_gap_at": "Γ", "band_gap_with_spin_orbit_eV": 0.99}, "ground_state": {"method": "r²SCAN", "program": "dft", "energy_above_hull_meV_per_atom": 162, "band_gap_eV": 0.61, "magnetic_order": "none"}, "notes_on_the_results": {"notes": ["Spin–orbit coupling doesn't change the gap in r²SCAN on this structure, and so is taken not to change HSE06's."]}, "run_times": {"this_property": ["HSE06 single point with band energies (8 atoms, 98 k-points, bands at 4 k-points): 16 s on 16 vCPUs (AMD EPYC).", "r²SCAN+SOC single point with band energies (8 atoms, 98 k-points, with a search for the band edges over many further k-points): 6 s on 16 vCPUs (AMD EPYC).", "Together these used 5.9 vCPU-minutes.", "Of these, the runs added for a study of the band edges with spin–orbit coupling (methods run: r²SCAN+SOC) used 96 vCPU-seconds.", "A calculation may also rest on runs that weren't added for it."]}}